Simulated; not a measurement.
{"formula": "RhPdP", "space_group": "F-43m", "property": "plasma frequency and Fermi velocity", "method": {"name": "r²SCAN", "program": "The DFT code and BoltzTraP2 26.3.1", "known_error": "In our tests on 28 metals, its plasma frequencies missed the measured ones by 13% in the median and were mostly too high, most of all in the magnets Fe and FeSn, at 1.7 and 2.6 times the measured."}, "notes": ["BoltzTraP2 interpolated the bands from 165 irreducible k-points. The sums over the Fermi surface are at 300 K, without spin–orbit coupling. The plasma frequency is Drude's, unscreened. All electrons are taken to have one mean free path λ, which isn't calculated. Correlations that make electrons heavier are left out."], "caution": "The crystal's structure or ground state is in some doubt; see the notes after the results.", "values": {"plasma_frequency_eV": 5.41, "rms_fermi_velocity_1e5_m_per_s": 5.48, "resistivity_times_mean_free_path_1e-16_ohm_m2": 11.4}, "structure": {"cell": {"a": 5.586}, "sites": [["Rh", "4a", 0, 0, 0], ["Pd", "4b", 0.5, 0.5, 0.5], ["P", "4c", 0.25, 0.25, 0.25]], "relaxed_in": "r²SCAN", "starting_structure": "a calculated one from the Alexandria database"}, "ground_state": {"method": "r²SCAN", "program": "dft", "energy_above_hull_meV_per_atom": 74, "magnetic_order": "none"}, "notes_on_the_results": {"notes": ["On their own k-mesh, these sums have 0.54 states per eV and atom at the Fermi level.", "The remaining notes are on the crystal's structure and ground state.", "The crystal lies 74 meV per atom above another structure of this formula, one built by analogy with a form of NbRhP, in space group Pnma."]}, "run_times": {"this_property": ["r²SCAN single point with band energies, 3 runs (3 atoms, 1,024 k-points): from 6 s (bands at 72 k-points) to 15 s (bands at 320 k-points) on 4 vCPUs (Intel Xeon), summing to 29 s.", "BoltzTraP2, band interpolation and Boltzmann transport, 2 runs (3 atoms, 3 bands): 8 s (72 irreducible k-points) and 9 s (165 irreducible k-points) on 4 vCPUs (AMD EPYC).", "Together these used 3.1 vCPU-minutes."]}}